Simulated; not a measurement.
{"formula": "La2CuO4", "space_group": "I4/mmm", "property": "surface energy and band edges", "of": {"face": "(1 0 3)", "termination": "half a plane of O, with O at 0.15 Å and La at 1.19 Å beneath it as cut"}, "method": {"name": "r²SCAN on a slab", "program": "dft", "known_error": "Magnets with a gap are untested, and on ten faces of other crystals ionisation energies were on average 0.8 eV too low in r²SCAN and 0.4 eV off in HSE06, and up to 1.7 and 1.1 too low."}, "notes": ["The slab was started in the crystal's magnetic order, and no other was tried at the face.", "The band edges are the crystal's own, and leave out the face's states in the gap.", "The moments are sizes, for each element's outermost atoms, however deep those lie. Each is within a sphere whose radius is about 0.4 of its atom's shortest bond, so a change in that bond at the face changes the value by that alone.", "The cut leaves half of one plane on each side, and a face that ends in a whole plane can have very different values.", "The cut breaks 24.3 La–O (2.63 to 2.74 Å) and 9.1 Cu–O (1.89 to 2.44 Å) bonds per nm², for the two new faces together.", "The slab's atoms weren't shaken in DFT, so any distortion that orders the orbitals at the face may have been missed. In our tests with a U on six faces whose ions have a choice of orbitals, shaking lowered two surface energies, by 12 and 23%.", "The slab is bare and stoichiometric. A learned potential (PET-OMat) chose its cut and starting positions, from which r²SCAN relaxed it, with its middle held. A reconstruction may have been missed.", "The remaining notes are on the crystal's structure and ground state.", "A measured crystal that otherwise matches it is reported with a distortion to a lower symmetry, which the calculated one lacks.", "r²SCAN can choose the wrong magnetic order, or give one to a crystal that really has none."], "caution": "Some of these results are doubtful; see the notes after them.", "structure": {"cell": {"a": 3.784, "c": 13.182}, "sites": [["La", "4e", 0, 0, 0.3613], ["Cu", "2a", 0, 0, 0], ["O", "4c", 0, 0.5, 0], ["O", "4e", 0, 0, 0.1848]], "relaxed_in": "r²SCAN", "starting_structure": "a calculated one from the Materials Project", "slab": {"atoms": 84, "thickness_A": 17.2, "surface_cell": {"a": 7.57, "b": 8.9, "gamma": 77.7}}}, "values": {"surface_energy_J_per_m2": 1.0, "ionisation_energy_eV": 4.58, "electron_affinity_eV": 3.72, "gap_at_face_eV": 0.43, "empty_surface_states_below_conduction_bottom_eV": 0.43, "tensile_surface_stress_averaged_over_directions_N_per_m": -0.1, "outer_atoms_move_out_from_slab_middle_A": {"O": -0.11}, "moment_within_spheres_of_topmost_atoms_μB": {"Cu": 0.42}, "their_moment_within_spheres_in_the_crystal_μB": {"Cu": 0.5}}, "ground_state": {"method": "r²SCAN", "program": "dft", "energy_above_hull_meV_per_atom": 29, "magnetic_order": "antiferromagnetic"}, "notes_on_the_results": {"notes": ["Relaxed in a learned potential, the crystal itself gains a little by distorting, which may have lowered this surface energy by up to 0.05 J/m².", "A calculation of the band edges in HSE06 failed.", "The surface stress isn't converged with thickness: a thinner slab gives 0.2 N/m.", "The remaining notes are on the crystal's structure and ground state.", "The crystal lies 29 meV per atom above another structure of this formula, one from the Materials Project in space group I4/mmm too but with its atoms arranged differently.", "Without a U, the gap in r²SCAN of a compound with moments on an open d shell can be several times too narrow."]}, "run_times": {"this_property": ["The learned potential PET-OMat, first guess at the structure, which DFT may not use (14 atoms): 9 s on 4 vCPUs (AMD EPYC).", "The learned potential PET-OMat, screening and relaxations of candidate slabs, 4 runs: from 44 s (at most 96 atoms, 1 face) to 5.6 min (at most 200 atoms, 4 faces) on 16 vCPUs (AMD EPYC), summing to 12 min.", "r²SCAN single point, 17 runs (spin-polarised): from 9 s (14 atoms, 6×6×6 k-mesh) to 24 min (84 atoms, 16 k-points, cell with vacuum) on 16 vCPUs (AMD EPYC), summing to 1.7 h.", "r²SCAN single point, 2 runs (spin-polarised): 45 s (28 atoms, 9 k-points, cell with vacuum) and 50 s (14 atoms, 160 k-points) on 4 vCPUs (AMD EPYC).", "r²SCAN single point (84 atoms, 56 k-points, spin-polarised, cell with vacuum): 47 min on 32 vCPUs (AMD EPYC).", "r²SCAN relaxation in a fixed cell, 9 runs (spin-polarised, cell with vacuum): from 93 s (28 atoms, 25 k-points, 6 steps) to 44 min (42 atoms, 49 k-points, 7 steps) on 16 vCPUs, summing to 2.4 h.", "r²SCAN single point with band energies, 4 runs (spin-polarised, cell with vacuum): from 2.5 min (42 atoms, 36 k-points, bands at 28 k-points) to 30 min (84 atoms, 16 k-points, bands at 20 k-points) on 16 vCPUs (AMD EPYC), summing to 73 min.", "r²SCAN single point with band energies, 2 runs (14 atoms, bands at 1 k-point, spin-polarised): 12 s (36 k-points) and 22 s (162 k-points) on 4 vCPUs (AMD EPYC).", "HSE06 single point with band energies (14 atoms, 36 k-points, bands at 5 k-points, spin-polarised): 3.0 min on 16 vCPUs (AMD EPYC).", "HSE06 single point, 3 runs (spin-polarised, cell with vacuum): from 33 min (28 atoms, 9 k-points) to 82 min (42 atoms, 9 k-points) on 16 vCPUs (AMD EPYC), summing to 3.2 h.", "r²SCAN single point, with its SCF unconverged (84 atoms, 56 k-points, spin-polarised, cell with vacuum): 87 min on 32 vCPUs (AMD EPYC).", "r²SCAN single point, out of memory (84 atoms, 56 k-points, spin-polarised, cell with vacuum): 2 s on 32 vCPUs (AMD EPYC).", "HSE06 single point, unfinished (56 atoms, 6 k-points, spin-polarised, cell with vacuum): 5.0 h on 16 vCPUs (AMD EPYC).", "Together these used 292 vCPU-hours.", "These runs were for 5 cuts of its faces together."]}}